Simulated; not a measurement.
{"formula": "KFeMo2O8", "space_group": "P-3m1", "property": "band gap", "method": {"name": "HSE06, without phonons or spin–orbit coupling", "program": "dft", "known_error": "In our tests on 44 magnetic insulators of 3d metals, HSE06 missed the measured gap, mostly an edge of absorption, by 0.7 eV on average, and was usually too wide."}, "notes": ["Whether the gap is direct is judged in the zone of the magnetic cell, which is twice as large as the crystal's primitive cell and folds its bands.", "Excitations within a partly filled d shell can absorb light far below this gap.", "The remaining notes are on the crystal's structure and ground state.", "r²SCAN+U can choose the wrong magnetic order, or give one to a crystal that really has none."], "values": {"band_gap_eV": 3.88, "gap_type": "direct", "least_direct_gap_eV": 3.88, "sizes_of_the_largest_moments_within_atomic_spheres_μB": {"Fe": 4.08}}, "structure": {"cell": {"a": 5.693, "c": 7.061}, "sites": [["K", "1a", 0, 0, 0], ["Fe", "1b", 0, 0, 0.5], ["Mo", "2d", "1/3", "2/3", 0.252], ["O", "2d", "1/3", "2/3", 0.0081], ["O", "6i", 0.162, 0.838, 0.331]], "relaxed_in": "r²SCAN+U (U = 2.5 eV on Fe and 2.7 eV on Mo)", "starting_structure": "a calculated one from the Materials Project"}, "ground_state": {"method": "r²SCAN+U", "program": "dft", "energy_above_hull_meV_per_atom": 0, "band_gap_eV": 2.92, "magnetic_order": "antiferromagnetic"}, "run_times": {"this_property": ["HSE06 single point with band energies (24 atoms, 30 k-points, bands at 7 k-points, spin-polarised): 97 s on 16 vCPUs (AMD EPYC)."]}}